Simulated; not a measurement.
{"formula": "SrPtAg", "space_group": "P2_1/c", "property": "plasma frequency and Fermi velocity", "method": {"name": "r²SCAN", "program": "The DFT code and BoltzTraP2 26.3.1", "known_error": "In our tests on 28 metals, its plasma frequencies missed the measured ones by 13% in the median and were mostly too high, most of all in the magnets Fe and FeSn, at 1.7 and 2.6 times the measured."}, "notes": ["BoltzTraP2 interpolated the bands from 4216 irreducible k-points. The sums over the Fermi surface are at 300 K, without spin–orbit coupling. The plasma frequency is Drude's, unscreened. All electrons are taken to have one mean free path λ, which isn't calculated. Correlations that make electrons heavier are left out."], "values": {"plasma_frequency_eV": 2.79, "rms_fermi_velocity_1e5_m_per_s": 5.25, "resistivity_times_mean_free_path_1e-16_ohm_m2": 36.5, "lowest_plasma_frequency_eV": 2.4, "highest_plasma_frequency_eV": 3.19, "resistivity_times_mean_free_path_along_best_axis_1e-16_ohm_m2": 27.1, "resistivity_times_mean_free_path_along_worst_axis_1e-16_ohm_m2": 50.1}, "structure": {"cell": {"a": 6.638, "b": 5.711, "c": 8.031, "beta": 111.43}, "sites": [["Sr", "4e", 0.1884, 0.1101, 0.3765], ["Pt", "4e", 0.1801, 0.616, 0.5311], ["Ag", "4e", 0.4204, 0.5968, 0.3062]], "relaxed_in": "r²SCAN", "starting_structure": "a calculated one from the Alexandria database"}, "ground_state": {"method": "r²SCAN", "program": "dft", "energy_above_hull_meV_per_atom": 62, "magnetic_order": "none"}, "notes_on_the_results": {"notes": ["The plasma frequency is 3.19 eV at 9° from the normal to the bc plane, 2.73 along b and 2.40 at 9° from c, with a root mean square of 2.79. On their own k-mesh, these sums have 0.26 states per eV and atom at the Fermi level.", "The resistivity times λ is 27.1 × 10⁻¹⁶ Ω m² at 10° from the normal to the bc plane, 39.4 along b and 50.1 at 10° from c, with a harmonic mean of 36.5."]}, "run_times": {"this_property": ["r²SCAN single point with band energies, 14 runs (12 atoms, 160 k-points): from 16 s (bands at 78 k-points) to 76 s (bands at 843 k-points) on 16 vCPUs, summing to 8.9 min.", "BoltzTraP2, band interpolation and Boltzmann transport, 4 runs (12 atoms): from 3 s (4 bands, 78 irreducible k-points) to 13 s (5 bands, 1,513 irreducible k-points) on 4 vCPUs (AMD EPYC), summing to 23 s.", "BoltzTraP2, band interpolation and Boltzmann transport (12 atoms, 5 bands, 4,216 irreducible k-points): 52 s on 32 vCPUs (AMD EPYC).", "Together these used 2.9 vCPU-hours."]}}